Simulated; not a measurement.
{"formula": "Tl3La3HfSe8", "space_group": "R-3m", "property": "Bader charges", "method": {"name": "r²SCAN+rVV10, with Bader's analysis of the density", "program": "our DFT code", "known_error": "In our tests on over 100 crystals, our DFT code's and VASP's mean charges of an element differed by 0.01 e in the median, and by about 0.3 e at most, in perchlorates, where our DFT code's match a calculation with all the electrons."}, "notes": ["A Bader charge is not an oxidation state: in a salt it's usually smaller, and in an alloy it also counts how the atoms share the space.", "Our own script averages the atoms' charges, and gives any maximum of the density on a bond between two like atoms of a non-metal or metalloid to those atoms.", "The values leave out spin–orbit coupling.", "The remaining notes are on the crystal's structure and ground state.", "The gap in r²SCAN+rVV10 is typically 20 to 30% too narrow, by our tests."], "structure": {"cell": {"a": 8.53, "c": 23.013}, "sites": [["Tl", "9d", 0.5, 0, 0.5], ["La", "9e", 0.5, 0, 0], ["Hf", "3a", 0, 0, 0], ["Se", "6c", 0, 0, 0.261], ["Se", "18h", 0.1511, 0.8489, 0.0672]], "relaxed_in": "r²SCAN+rVV10", "starting_structure": "a calculated one from the Alexandria database"}, "values": {"mean_charges_e": {"Tl": 0.58, "La": 1.83, "Hf": 2.12, "Se": -1.17}, "mean_basin_volumes_Å3": {"Tl": 32.1, "La": 22.3, "Hf": 13.8, "Se": 36.3}}, "ground_state": {"method": "r²SCAN+rVV10", "program": "our DFT code", "energy_above_hull_meV_per_atom": 48, "magnetic_order": "none"}, "notes_on_the_results": {"notes": ["The basins leave out 3% of the cell, where the density is under 0.001 electrons per bohr³."]}, "run_times": {"this_property": ["Our DFT code, r²SCAN+rVV10 single point with Bader charges (15 atoms, 108 k-points): 66 s on 4 vCPUs (Intel Xeon)."]}}